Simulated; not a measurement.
{"formula": "U2Pt2Sn", "space_group": "P4_2/mnm", "property": "plasma frequency and Fermi velocity", "method": {"name": "r²SCAN", "program": "The DFT code and BoltzTraP2 26.3.1", "known_error": "In our tests on 28 metals, its plasma frequencies missed the measured ones by 13% in the median and were mostly too high, most of all in the magnets Fe and FeSn, at 1.7 and 2.6 times the measured."}, "notes": ["BoltzTraP2 interpolated the bands from 810 irreducible k-points. The sums over the Fermi surface are at 300 K, without spin–orbit coupling. The plasma frequency is Drude's, unscreened. All electrons are taken to have one mean free path λ, which isn't calculated. Correlations that make electrons heavier are left out.", "In reality an actinide's 5f bands are much changed by spin–orbit coupling and by correlation, which are left out, so these figures are only a rough guide wherever those bands reach the Fermi level.", "These are the figures of the magnetic order that is given, and can change much with that order.", "The remaining notes are on the crystal's structure and ground state.", "A partly filled 5f shell has several states in r²SCAN, and a calculation can end in one that is up to 0.1 eV per atom above the lowest, with another gap and another ranking of the magnetic orders. In our tests, r²SCAN's volumes for metals with moments on uranium ran from 4% too small to 7% too large.", "DFT can miss strong correlation in the 5f bands of uranium, so the real states at the Fermi level may be quite different.", "r²SCAN can give a metal moments that are too large, or that the real one lacks, and can choose the wrong order."], "caution": "Some of these results are doubtful; see the notes after them.", "values": {"plasma_frequency_eV": 2.08, "rms_fermi_velocity_1e5_m_per_s": 2.27, "resistivity_times_mean_free_path_1e-16_ohm_m2": 29.3, "lowest_plasma_frequency_eV": 2.05, "highest_plasma_frequency_eV": 2.13, "resistivity_times_mean_free_path_along_best_axis_1e-16_ohm_m2": 26.2, "resistivity_times_mean_free_path_along_worst_axis_1e-16_ohm_m2": 31.1, "spin_polarisation_of_current_percent": -20}, "structure": {"cell": {"a": 7.802, "c": 7.412}, "sites": [["U", "4f", 0.1676, 0.1676, 0], ["U", "4g", 0.3202, 0.6798, 0], ["Pt", "8j", 0.3712, 0.3712, 0.2376], ["Sn", "4d", 0, 0.5, 0.25]], "relaxed_in": "r²SCAN", "starting_structure": "a calculated one from the Materials Project"}, "ground_state": {"method": "r²SCAN", "program": "dft", "energy_above_hull_meV_per_atom": 0, "magnetic_order": "ferrimagnetic", "kind_of_order_is_decided_in_this_method": false}, "notes_on_the_results": {"notes": ["Those differ slightly, which adds to the error of any difference between the runs, and can by itself fail a check.", "The plasma frequency is 2.05 eV in the ab plane and 2.13 along c, with a root mean square of 2.08.", "The resistivity times λ is 31.1 × 10⁻¹⁶ Ω m² in the ab plane and 26.2 along c, with a harmonic mean of 29.3.", "The mean plasma frequency is 1.32 eV for the majority spin and 1.61 eV for the minority spin, which add in squares. In these sums the two spins have 0.27 and 0.46 states per eV and atom, with root-mean-square velocities of 2.38 and 2.21 × 10⁵ m/s. With one relaxation time, the current's spin polarisation is 20%, in favour of the minority spin.", "The remaining notes are on the crystal's structure and ground state.", "The ground state's moments on uranium are the spins alone, without the orbital moments that spin–orbit coupling brings. The real moments on uranium, and their order, may be quite different, and in many such metals they vanish.", "The magnetic order is undecided, since the lowest states are too close to rank with confidence. Its opposed U moments are equal, as in an antiferromagnet, and it counts as ferrimagnetic only because no symmetry relates their sites.", "Spin–orbit coupling takes the ground state's density of states at the Fermi level from 0.77 to 0.93 per eV per atom. So large a change may come from a sharp peak, and is then unreliable."]}, "run_times": {"this_property": ["r²SCAN single point with band energies, 14 runs (20 atoms, 200 k-points, spin-polarised): from 45 s (bands at 30 k-points) to 2.4 min (bands at 270 k-points) on 16 vCPUs, summing to 23 min.", "r²SCAN single point with band energies, 11 runs (20 atoms, 200 k-points, spin-polarised): from 3.6 min (bands at 30 k-points) to 18 min (bands at 270 k-points) on 16 vCPUs (AMD EPYC), summing to 89 min.", "BoltzTraP2, band interpolation and Boltzmann transport, 5 runs (20 atoms, 28 bands): from 5 s (30 irreducible k-points) to 18 s (810 irreducible k-points) on 4 vCPUs (AMD EPYC), summing to 39 s.", "Together these used 30 vCPU-hours."]}}